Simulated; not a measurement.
{"formula": "Mg2Ni12P7", "space_group": "P-3", "property": "orbital make-up of the electronic states", "method": {"name": "r²SCAN, with Löwdin's projections of the states", "program": "our DFT code", "known_error": "In our tests on 61 crystals, our DFT code and VASP agreed within 0.05 eV on a centre and 1 point on a share nine times in ten, but another choice of orbitals often changes a share by 10 to 60% of itself, and typically moves a centre by 0.1 eV, or by 0.3 for an early metal's d and 0.7 for a metal's p."}, "notes": ["Our DFT code projects the states on free atoms' orbitals, made orthogonal by Löwdin's method, and our own script averages over energy, so counts and shares are approximate.", "A shell's centre is the mean energy of the middle 80% of its filled states, over all its element's atoms, and its marks are the means around their 10% and 90% points. Its count includes its share of the bonds, so a formally empty shell has one too.", "Energies are from the Fermi level, and states are counted down to −12 eV, or −17 for P 3p. A shell may have gaps between its marks, so its centre is a mean and needn't be a level. Weight in a distant band can pull a mark far out, and the centre too.", "Densities of states are of both spins, and are converged to about 5%, except beside narrow peaks and in dips. Those at the Fermi level are averaged over about 0.1 eV, so beside a steep edge they take in its tail.", "The rest of the states lies in shells that aren't named, such as most elements' outer s, or in no orbital, as between the atoms. Most metals' empty p shells aren't projected on, so their neighbours' counts and shares take in part of that weight."], "caution": "The crystal's structure or ground state is in some doubt; see the notes after the results.", "structure": {"cell": {"a": 9.024, "c": 3.522}, "sites": [["Mg", "2d", "1/3", "2/3", 0.2476], ["Ni", "6g", 0.0635, 0.4402, 0.7478], ["Ni", "6g", 0.1142, 0.2579, 0.2522], ["P", "1a", 0, 0, 0], ["P", "6g", 0.118, 0.7059, 0.7493]], "relaxed_in": "r²SCAN", "starting_structure": "a calculated one from the Alexandria database"}, "values": {"filled_shells": {"Ni 3d": {"electrons_per_atom": 8.8, "centre_eV": -2.66, "lower_mark_eV": -4.9, "upper_mark_eV": -1.2}, "P 3p": {"electrons_per_atom": 4.0, "centre_eV": -5.54, "lower_mark_eV": -7.6, "upper_mark_eV": -1.7}}, "states_at_the_fermi_level_per_eV_per_atom": 0.67, "mean_states_per_eV_per_atom_in_ranges_from_the_fermi_level": {"−1.5 to 0 eV": 0.57, "−0.3 to 0 eV": 0.59, "0 to 0.3 eV": 0.51, "0 to 1.5 eV": 0.44}, "shares_at_the_fermi_level_percent": {"Ni 3d": 64, "P 3p": 26, "the rest": 10}, "states_at_the_fermi_level_per_eV_per_atom_of_its_element": {"Ni 3d": 0.75, "P 3p": 0.52}}, "ground_state": {"method": "r²SCAN", "program": "our DFT code", "energy_above_hull_meV_per_atom": 10, "magnetic_order": "none"}, "notes_on_the_results": {"notes": ["Within 1.5 eV of the Fermi level the density of states, per eV and atom and averaged over about 0.1 eV, is highest (0.80) at the lower end of that range. Within 1.5 eV of the Fermi level it is lowest (0.36) at +1.30 eV.", "The remaining notes are on the crystal's structure and ground state.", "The crystal lies 10 meV per atom above another structure of this formula, one built by analogy with a form of Mg₂Co₁₂P₇, in space group P-6."]}, "run_times": {"this_property": ["Our DFT code, r²SCAN single point with density of states (21 atoms, 250 k-points, 1,539-point k-mesh for the density of states): 95 s on 16 vCPUs (Intel Xeon)."]}}